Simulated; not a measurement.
{"formula": "Y2Bi4S9", "space_group": "P-3c1", "property": "orbital make-up of the electronic states", "method": {"name": "r²SCAN+rVV10, with Löwdin's projections of the states", "program": "our DFT code", "known_error": "In our tests on 61 crystals, our DFT code and VASP agreed within 0.05 eV on a centre and 1 point on a share nine times in ten, but another choice of orbitals often changes a share by 10 to 60% of itself, and typically moves a centre by 0.1 eV, or by 0.3 for an early metal's d and 0.7 for a metal's p."}, "notes": ["Our DFT code projects the states on free atoms' orbitals, made orthogonal by Löwdin's method, and our own script averages over energy, so counts and shares are approximate.", "A shell's centre is the mean energy of the middle 80% of its filled states, over all its element's atoms, and its marks are the means around their 10% and 90% points. Its count includes its share of the bonds, so a formally empty shell has one too.", "Energies are from the valence-band top, and states are counted down to −17 eV. A shell may have gaps between its marks, so its centre is a mean and needn't be a level. Weight in a distant band can pull a mark far out, and the centre too.", "The shares of the highest filled and the lowest empty state are means over any states that are degenerate with them. Those within 0.3 eV can differ, since a flatter band nearby can outweigh that state.", "The rest of the states lies in shells that aren't named, such as most elements' outer s, or in no orbital, as between the atoms. Most metals' empty p shells aren't projected on, so their neighbours' counts and shares take in part of that weight.", "The d shell of Y is wide enough to take in part of the neighbours' states, so its weight in the filled states can be too high.", "These states are calculated without spin–orbit coupling, which would split Bi 6p, and could mix or swap the make-up of the band edges.", "The remaining notes are on the crystal's structure and ground state.", "Without spin–orbit coupling, the gap in r²SCAN+rVV10 of a compound of Pb, Bi or Po can be far wider than the real one, as it is in PbTe and Bi₂Te₃.", "With spin–orbit coupling a gap in r²SCAN+rVV10 is usually too narrow, so it needn't be nearer the real one than the gap without."], "caution": "The crystal's structure or ground state is in some doubt; see the notes after the results.", "values": {"filled_shells": {"Y 4d": {"electrons_per_atom": 1.7, "centre_eV": null, "lower_mark_eV": null, "upper_mark_eV": -1.3}, "Bi 6s": {"electrons_per_atom": 2.0, "centre_eV": -10.23, "lower_mark_eV": -13.8, "upper_mark_eV": -2.9}, "Bi 6p": {"electrons_per_atom": 2.1, "centre_eV": null, "lower_mark_eV": null, "upper_mark_eV": -2.5}, "S 3p": {"electrons_per_atom": 4.7, "centre_eV": -2.49, "lower_mark_eV": -4.7, "upper_mark_eV": -1.0}}, "shares_within_0.3_eV_of_the_valence_band_top_percent": {"S 3p": 77, "Bi 6s": 16, "Y 4d": 4, "Bi 6p": 2, "the rest": 2}, "shares_within_0.3_eV_of_the_conduction_band_bottom_percent": {"Bi 6p": 54, "Y 4d": 20, "S 3p": 12, "the rest": 14}, "shares_of_the_highest_filled_state_percent": {"S 3p": 80, "Bi 6s": 17, "Y 4d": 2, "the rest": 1}, "shares_of_the_lowest_empty_state_percent": {"Bi 6p": 56, "Y 4d": 20, "S 3p": 14, "the rest": 9}}, "structure": {"cell": {"a": 7.016, "c": 18.613}, "sites": [["Y", "4c", 0, 0, 0.1494], ["Bi", "4d", "1/3", "2/3", 0.0175], ["Bi", "4d", "1/3", "2/3", 0.3143], ["S", "6f", 0.2919, 0, 0.25], ["S", "12g", 0.035, 0.3605, 0.9161]], "relaxed_in": "r²SCAN+rVV10", "starting_structure": "a calculated one from the Alexandria database"}, "ground_state": {"method": "r²SCAN+rVV10", "program": "our DFT code", "energy_above_hull_meV_per_atom": 52, "magnetic_order": "none"}, "notes_on_the_results": {"notes": ["Part of Y 4d lies far down, among the s bands, which pull its lower mark down to −12.3 eV, and can pull its centre too, which comes out at −3.87 eV, so neither is given as a value.", "Part of Bi 6p lies far down, among the s bands, which pull its lower mark down to −12.5 eV, and can pull its centre too, which comes out at −4.78 eV, so neither is given as a value.", "The remaining notes are on the crystal's structure and ground state.", "The ground state's band edges weren't searched for again with spin–orbit coupling, so its gap with that may be too wide."]}, "run_times": {"this_property": ["Our DFT code, r²SCAN+rVV10 single point with density of states (30 atoms, 48 k-points, 243-point k-mesh for the density of states): 51 s on 16 vCPUs (AMD EPYC)."]}}